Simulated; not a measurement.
{"formula": "KMg(NH)(NH2)", "space_group": "Pnma", "property": "Seebeck coefficient against doping and temperature", "of": {"carriers": "electrons"}, "method": {"name": "Boltzmann equation at a constant relaxation time, on HSE06's bands with spin–orbit coupling, as our own script fitted them to its levels and r²SCAN's", "program": "The DFT code and BoltzTraP2 26.3.1", "known_error": "In our only tests with gaps over 1 eV in r²SCAN, on three oxides and TiCoSb, whose gaps reach 2.2 eV, it fell short of all 14 measured coefficients, typically by a third. Our checks add no k-points between the lines that a note describes, so a value can occasionally be off by several times what they show, above all where many bands cross near an edge, as in a supercell."}, "notes": ["Each mass is that of one parabolic band with as many electrons and the same conductivity or Seebeck coefficient.", "The values without an axis are for grains of all orientations side by side.", "While one sign of carrier conducts, the coefficient depends on how the relaxation time changes with energy, and not on its length. The second set of values has scattering in proportion to the density of states, which in doped crystals missed measurements by more, nearly always falling short, and sometimes had the wrong sign.", "The highest power factor is sought among the dopings of 10¹⁷ to 10²¹ per cm³ that give the coefficient the carriers' own sign, and leave the Fermi level within 0.5 eV of the gap.", "Doping only moves the Fermi level in the static crystal's bands, which is crude at 10²¹ per cm³. Phonon drag and polarons are left out, and whether the crystal can be so doped or so heated isn't calculated.", "The remaining notes are on the crystal's structure and ground state.", "The gap in r²SCAN is typically 20 to 30% too narrow, by our tests."], "caution": "Some of these results are doubtful; see the notes after them.", "values": {"net_doping_per_cm3": [1e+18, 1e+19, 1e+20, 1e+21], "seebeck_coefficient_microvolt_per_K": {"300 K": [-383, -194, -59, null], "600 K": [-474, -279, -110, null], "900 K": [-527, -331, -150, null]}, "seebeck_coefficient_with_scattering_by_density_of_states_microvolt_per_K": {"300 K": [-338, -154, -36, null], "600 K": [-425, -232, -74, null], "900 K": [-476, -281, -106, null]}, "seebeck_coefficient_by_axis_microvolt_per_K": {"a": {"300 K": [-383, -194, -59, null], "600 K": [-474, -279, -110, null], "900 K": [-527, -331, -150, null]}, "b": {"300 K": [-383, -194, -59, null], "600 K": [-474, -279, -111, null], "900 K": [-528, -332, -152, null]}, "c": {"300 K": [-383, -194, -59, null], "600 K": [-473, -278, -110, null], "900 K": [-526, -330, -150, null]}}, "conductivity_over_relaxation_time_1e18_per_ohm_m_s": {"300 K": [0.065, 0.65, 6.1, null], "600 K": [0.063, 0.62, 6.0, null], "900 K": [0.061, 0.6, 5.8, null]}, "conductivity_over_relaxation_time_by_axis_1e18_per_ohm_m_s": {"a": {"300 K": [0.063, 0.63, 5.9, null], "600 K": [0.061, 0.61, 5.8, null], "900 K": [0.059, 0.59, 5.6, null]}, "b": {"300 K": [0.064, 0.64, 6.0, null], "600 K": [0.062, 0.62, 5.9, null], "900 K": [0.06, 0.6, 5.7, null]}, "c": {"300 K": [0.068, 0.68, 6.3, null], "600 K": [0.066, 0.65, 6.2, null], "900 K": [0.063, 0.63, 6.0, null]}}, "fermi_level_above_the_conduction_band_bottom_eV": {"300 K": [-0.05, 0.02, 0.18, null], "600 K": [-0.15, -0.03, 0.16, null], "900 K": [-0.28, -0.1, 0.14, null]}, "conductivity_mass_in_electron_masses": {"300 K": [0.43, 0.44, 0.46, null], "600 K": [0.45, 0.45, 0.47, null], "900 K": [0.47, 0.47, 0.49, null]}, "seebeck_mass_in_electron_masses": {"300 K": [0.42, 0.42, 0.43, null], "600 K": [0.43, 0.43, 0.44, null], "900 K": [0.43, 0.43, 0.44, null]}, "highest_power_factor_over_relaxation_time_1e10_W_per_m_K2_s": {"300 K": 2.7, "600 K": 7.4, "900 K": 13}, "doping_at_that_power_factor_per_cm3": {"300 K": 2e+19, "600 K": 7e+19, "900 K": 1e+20}, "seebeck_coefficient_at_that_power_factor_microvolt_per_K": {"300 K": -134, "600 K": -134, "900 K": -138}, "gap_of_these_bands_eV": 3.11}, "structure": {"cell": {"a": 9.433, "b": 3.649, "c": 9.788}, "sites": [["K", "4c", 0.2372, 0.25, 0.1713], ["Mg", "4c", 0.4617, 0.25, 0.896], ["N", "4c", 0.0068, 0.25, 0.8106], ["N", "4c", 0.1245, 0.25, 0.4586], ["H", "4c", 0.2328, 0.25, 0.4602], ["H", "8d", 0.0428, 0.0328, 0.8657]], "relaxed_in": "r²SCAN", "starting_structure": "a measured one, of the deuterated compound, from the Crystallography Open Database"}, "ground_state": {"method": "r²SCAN", "program": "dft", "energy_above_hull_meV_per_atom": 0, "magnetic_order": "none"}, "notes_on_the_results": {"notes": ["The bands are r²SCAN's, corrected by a fit to HSE06's own levels at 38 k-points. Near the edges the fit misses a point that is left out of it by about 1 meV, on average.", "The bands have a gap of 3.11 eV, against a gap of 2.34 eV in r²SCAN with spin–orbit coupling.", "Within 0.3 eV of their bottom, the conduction bands have minima at Γ (one valley).", "The sums count the calculated bands' states within 1.2 eV of the band edges, with BoltzTraP2's limit on the Fermi function's argument (fd._FD_XMAX) set to 60. For the second set, our script finds the mean squared velocity at each energy in bins of 0.005 meV, on up to eight randomly shifted k-meshes.", "BoltzTraP2 interpolated the bands from 351 k-points that symmetry leaves distinct, and misses further points near the edges by about 1 meV. The crystal's lattice planes lie up to 9.8 Å apart, so each k-point near a band edge was put on a line of 12 across the zone, at right angles to those planes. As a check, the sums were repeated with lines of half as many, and with a Fourier series that is smoother from one line to the next, each time with other random shifts. That changes the given tables of Seebeck coefficients and conductivities by 5% or less, with a coefficient's size taken as at least 86 μV/K and at most 500.", "A null Seebeck coefficient at one doping is where the Fermi level would lie over 0.5 eV beyond the gap, which wasn't calculated."]}, "run_times": {"this_property": ["r²SCAN+SOC single point with band energies, 6 runs (28 atoms, 32 k-points): from 13 s (bands at 8 k-points) to 31 s (bands at 62 k-points) on 16 vCPUs (AMD EPYC), summing to 2.5 min.", "Gaussian-process model of a hybrid's correction to the bands, 3 runs: 1 to 2 s each on 4 vCPUs (Intel Xeon), summing to 5 s.", "HSE06+SOC single point with band energies, 2 runs (28 atoms, 12 k-points, light settings): 1.9 min (bands at 18 k-points) and 2.6 min (bands at 12 k-points) on 16 vCPUs (AMD EPYC).", "r²SCAN+SOC single point with band energies (28 atoms, 32 k-points, bands at 121 k-points): 74 s on 16 vCPUs (Intel Xeon).", "BoltzTraP2, band interpolation and Boltzmann transport, 3 runs (28 atoms, 10 bands): from 9 s (351 irreducible k-points) to 13 s (277 irreducible k-points) on 4 vCPUs (AMD EPYC), summing to 32 s.", "BoltzTraP2, band interpolation and search for valleys (28 atoms, 10 bands, 236 irreducible k-points): 2 s on 4 vCPUs (AMD EPYC).", "Together these used 2.3 vCPU-hours."]}}